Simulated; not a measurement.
{"formula": "Cr2W3O12", "space_group": "R-3", "property": "altermagnetism and spin splitting", "method": {"name": "r²SCAN+U (U = 1 eV on Cr and 3 eV on W)", "program": "dft", "known_error": "Its classing of a given order agreed with a second analysis for all 137 antiferromagnets in our tests, so it is as sure as the calculated order and structure."}, "notes": ["The values leave out spin–orbit coupling.", "The remaining notes are on the crystal's structure and ground state.", "In our tests on oxides, the gap in r²SCAN with a U missed measured ones by 0.5 eV on average, and was about as often too wide as too narrow.", "r²SCAN+U can choose the wrong magnetic order, or give one to a crystal that really has none."], "values": {"is_altermagnet": false, "largest_spin_moment_within_a_sphere_μB": 2.39}, "structure": {"cell": {"a": 9.197, "c": 23.714}, "sites": [["Cr", "6c", 0, 0, 0.1409], ["Cr", "6c", 0, 0, 0.3568], ["W", "18f", 0.0008, 0.2812, 0.7495], ["O", "18f", 0.0245, 0.8395, 0.1892], ["O", "18f", -0.0124, 0.1657, 0.0932], ["O", "18f", 0.0565, 0.195, 0.6919], ["O", "18f", 0.0551, 0.1977, 0.4029]], "relaxed_in": "r²SCAN+U (U = 1 eV on Cr and 3 eV on W)", "starting_structure": "a calculated one from the Materials Project"}, "ground_state": {"method": "r²SCAN+U", "program": "dft", "energy_above_hull_meV_per_atom": 45, "magnetic_order": "antiferromagnetic"}, "notes_on_the_results": {"notes": ["In the calculated order, spins are parallel out to 5.12 Å, and opposed in all of the Cr2–Cr2 pairs at 5.43 Å and in all of the Cr1–Cr1 pairs at 5.45 Å. An element's sites are numbered as they come in the structure. The real crystal's pattern can be another.", "It isn't an altermagnet, since an inversion takes one spin's atoms to the other's, which makes the two spins' bands the same at every k-point. None of the orders that were searched is one."]}}